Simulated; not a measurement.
{"formula": "LaIr2Zn5", "space_group": "Immm", "property": "Bader charges", "method": {"name": "r²SCAN, with Bader's analysis of the density", "program": "our DFT code", "known_error": "In our tests on over 100 crystals, our DFT code's and VASP's mean charges of an element differed by 0.01 e in the median, and by about 0.3 e at most, in perchlorates, where our DFT code's match a calculation with all the electrons."}, "notes": ["Sites are numbered by element in the order of the structure's list, and are given only where an element's atoms differ by 0.05 e or more.", "A Bader charge is not an oxidation state: in a salt it's usually smaller, and in an alloy it also counts how the atoms share the space.", "Our own script averages the atoms' charges, and gives any maximum of the density on a bond between two like atoms of a non-metal or metalloid to those atoms.", "Electrons between the atoms, as in an electride, count as an atom's unless the density has a maximum there.", "The values leave out spin–orbit coupling."], "values": {"mean_charges_e": {"La": 1.57, "Ir": -1.35, "Zn": 0.23}, "charges_of_unlike_sites_e": {"Zn1": 0.18, "Zn2": 0.24}, "mean_basin_volumes_Å3": {"La": 21.8, "Ir": 23.2, "Zn": 15.0}}, "structure": {"cell": {"a": 4.059, "b": 7.485, "c": 9.44}, "sites": [["La", "2a", 0, 0, 0], ["Ir", "4j", 0.5, 0, 0.2402], ["Zn", "2d", 0.5, 0, 0.5], ["Zn", "8l", 0, 0.1796, 0.339]], "relaxed_in": "r²SCAN", "starting_structure": "a calculated one from the Alexandria database"}, "ground_state": {"method": "r²SCAN", "program": "our DFT code", "energy_above_hull_meV_per_atom": 72, "magnetic_order": "none"}, "run_times": {"this_property": ["Our DFT code, r²SCAN single point with Bader charges (8 atoms, 640 k-points): 31 s on 4 vCPUs (AMD EPYC)."]}}